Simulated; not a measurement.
{"material": "amorphous Ti₀.₈P₀.₂O₂.₁ on Ge", "family": "amorphous insulators on silicon, germanium and other cubic channels", "design": {"channel": "Ge", "host": "Ti", "guest": "P", "share": 0.2, "nitrogen": 0}, "what": "one cell of amorphous Ti₀.₈P₀.₂O₂.₁", "formula": "Ti24O63P6", "method": "Quenched from the melt with the learned potential PET-MAD, which also gave the vibrations, and relaxed with its cell in r²SCAN (our DFT code). The gap with vibrations is from one snapshot, so its difference from the gap at rest is noisy. A gap is at Γ. It passes over one filled level for every 20 anions, and up to as many empty ones that are spread over fewer than ten atoms. The number of empty levels that are passed over is 1 in r²SCAN, 1 in HSE06, and in dielectric-dependent PBE0 0 at rest and 0 in the snapshot. So those four gaps may not all end on the same level. With no empty level passed over in each, and the same filled ones, the gaps would be 3.53, 4.78, 5.75 and 5.40 eV. Our DFT code is version 0.2.0, and VASP is version 6.6.1, in our patched build r10. PET-MAD gives forces in two ways, as the gradient of its energy and by a quicker direct prediction, which needn't agree with it. This cell was quenched with the gradient, and the glasses in the method's own check against measurements with the direct forces. The optical permittivity is from r²SCAN in VASP.", "check_against_measurements": {"summary": "This method failed its check, against internal photoemission from one group on 12 channels and photoemission from seven groups on silicon. Between channels, a change in the insulator's conduction edge over the channel's valence edge was 0.68 eV off (root mean square), where 0.5 was allowed and predicting no change gives 0.70. A change of insulator was 0.69 eV off for electrons, against 0.64, and 0.87 for holes, against 0.92. Without silica, both were about twice as far off as predicting no change. Against internal photoemission, the conduction edges of insulators other than silica lay 0.5 eV too low on silicon, on average, and 0.5 eV too high on germanium. Barriers for holes were 0.7 eV too high on average, and Al₂O₃'s and HfO₂'s on silicon 0.9 to 2.3 eV too high. Nine of the alloy channels weren't compared, SiGe among them. The channel's gap, which the barrier for electrons subtracts, is unchecked, as are the density, the permittivity and the bonds.", "properties": {}}, "caveats": ["By our own rule, a cell is partly crystallised if its cations' strongest Bragg peak is over half a perfect crystal's. Glassy ones have 0.15 to 0.4 of it, and some lie between.", "The hybrid's gaps of these glasses can miss those of real films by about 2 eV either way. Silica's is 9.9 eV against a measured 8.9 (Afanas'ev and Stesmans, 2000)."], "quench_ps": 14.4, "partly_crystallised": false, "density_g_cm3": 2.818, "optical_permittivity_zz": 3.695, "gap_ev": {"r2scan": 3.575, "hse06": 4.8, "dielectric_dependent_pbe0": 5.754, "dielectric_dependent_pbe0_with_vibrations": 5.404}, "cations": {"P": {"anions_around": 4.0, "median_bond_angstrom": 1.53}, "Ti": {"anions_around": 4.875, "median_bond_angstrom": 1.864}}, "largest_force_left_ev_angstrom": 0.021, "structure_from_learned_potential": {"lattice_angstrom": [[11.251, 0.0, 0.0], [0.0, 11.251, 0.0], [0.0, 0.0, 11.251]], "sites_fractional": [["O", 0.5087, 0.5151, 0.1431], ["P", 0.9495, 0.7099, 0.8476], ["O", 0.0142, 0.6552, 0.7421], ["O", 0.3052, 0.2336, 0.8288], ["O", 0.9372, 0.0295, 0.6808], ["O", 0.4337, 0.3739, 0.6155], ["O", 0.6809, 0.8364, 0.0089], ["O", 0.8786, 0.426, 0.7593], ["Ti", 0.1984, 0.7232, 0.2341], ["Ti", 0.3248, 0.0496, 0.7434], ["Ti", 0.5, 0.4269, 0.7502], ["Ti", 0.5837, 0.7061, 0.651], ["O", 0.8708, 0.6273, 0.38], ["O", 0.748, 0.7997, 0.2607], ["O", 0.9432, 0.3513, 0.5514], ["Ti", 0.3081, 0.5591, 0.9652], ["Ti", 0.0001, 0.4791, 0.6496], ["P", 0.0266, 0.8513, 0.0422], ["O", 0.4511, 0.4956, 0.3797], ["O", 0.0685, 0.5731, 0.5288], ["O", 0.7051, 0.6665, 0.7655], ["O", 0.1289, 0.4061, 0.7138], ["O", 0.7692, 0.5732, 0.1572], ["P", 0.0593, 0.0413, 0.6176], ["O", 0.8835, 0.6115, 0.916], ["Ti", 0.093, 0.751, 0.547], ["Ti", 0.4984, 0.3703, 0.4659], ["Ti", 0.1679, 0.3294, 0.8477], ["O", 0.9048, 0.2054, 0.0863], ["O", 0.3129, 0.3698, 0.2016], ["O", 0.7329, 0.0541, 0.1803], ["O", 0.5214, 0.2785, 0.8268], ["Ti", 0.7663, 0.5201, 0.83], ["Ti", 0.3699, 0.5102, 0.2382], ["O", 0.1361, 0.8381, 0.1201], ["Ti", 0.7959, 0.1996, 0.203], ["O", 0.1133, 0.7524, 0.3915], ["O", 0.5266, 0.785, 0.7915], ["Ti", 0.6563, 0.4641, 0.1123], ["O", 0.8872, 0.2059, 0.337], ["O", 0.2987, 0.6276, 0.1197], ["O", 0.2408, 0.7286, 0.6197], ["O", 0.6935, 0.3232, 0.183], ["O", 0.3264, 0.0746, 0.2303], ["Ti", 0.3477, 0.7431, 0.7355], ["O", 0.0551, 0.2288, 0.8932], ["O", 0.3068, 0.9007, 0.7701], ["O", 0.6509, 0.0261, 0.5706], ["O", 0.4923, 0.9901, 0.4162], ["O", 0.423, 0.2406, 0.0286], ["Ti", 0.0128, 0.2636, 0.4147], ["O", 0.9117, 0.8164, 0.1036], ["Ti", 0.7783, 0.0719, 0.7096], ["Ti", 0.6819, 0.9022, 0.1564], ["O", 0.1597, 0.0866, 0.7004], ["O", 0.0204, 0.4129, 0.3389], ["O", 0.6568, 0.4488, 0.7107], ["O", 0.8217, 0.1241, 0.8616], ["O", 0.4265, 0.4916, 0.8817], ["O", 0.043, 0.1281, 0.5165], ["O", 0.4297, 0.0472, 0.6176], ["P", 0.4288, 0.2098, 0.9023], ["Ti", 0.3054, 0.2277, 0.2841], ["O", 0.0946, 0.9173, 0.5763], ["O", 0.8398, 0.5493, 0.5827], ["Ti", 0.9469, 0.1284, 0.9542], ["P", 0.8276, 0.6636, 0.5081], ["Ti", 0.0604, 0.5613, 0.3582], ["O", 0.5121, 0.8429, 0.5756], ["Ti", 0.4089, 0.9487, 0.2798], ["O", 0.4365, 0.076, 0.8689], ["O", 0.9119, 0.7602, 0.5503], ["O", 0.6866, 0.9601, 0.7826], ["Ti", 0.8587, 0.6877, 0.2166], ["O", 0.0168, 0.9771, 0.9921], ["O", 0.2224, 0.5721, 0.3164], ["Ti", 0.7714, 0.3686, 0.6014], ["O", 0.0252, 0.6439, 0.2146], ["O", 0.5243, 0.9116, 0.1795], ["O", 0.2779, 0.6752, 0.861], ["O", 0.3152, 0.8176, 0.2866], ["O", 0.6871, 0.4594, 0.9526], ["P", 0.5285, 0.9768, 0.5479], ["O", 0.8662, 0.814, 0.8275], ["O", 0.6631, 0.3691, 0.4826], ["Ti", 0.6837, 0.82, 0.8522], ["O", 0.6967, 0.6984, 0.5149], ["O", 0.193, 0.4465, 0.9538], ["O", 0.4617, 0.6098, 0.6661], ["O", 0.0505, 0.7615, 0.9347], ["O", 0.7538, 0.2221, 0.6551], ["O", 0.4261, 0.2482, 0.3902], ["O", 0.1645, 0.2328, 0.3529]]}, "structure_after_r2scan": {"lattice_angstrom": [[10.59, -0.007, -0.401], [-0.007, 11.378, -0.249], [-0.401, -0.249, 11.478]], "sites_fractional": [["O", 0.4665, 0.5026, 0.089], ["P", 0.9563, 0.7071, 0.8625], ["O", 0.0276, 0.6489, 0.7652], ["O", 0.32, 0.2326, 0.8579], ["O", 0.9353, 0.0287, 0.689], ["O", 0.4261, 0.3665, 0.5618], ["O", 0.6577, 0.841, 0.9975], ["O", 0.8918, 0.4354, 0.7594], ["Ti", 0.1968, 0.7133, 0.2396], ["Ti", 0.3292, 0.0619, 0.7698], ["Ti", 0.4839, 0.4366, 0.6991], ["Ti", 0.5708, 0.7054, 0.6336], ["O", 0.863, 0.6215, 0.3813], ["O", 0.7349, 0.7933, 0.2546], ["O", 0.9595, 0.3564, 0.5605], ["Ti", 0.3407, 0.5488, 0.9668], ["Ti", 0.0201, 0.4934, 0.6606], ["P", 0.0152, 0.8529, 0.0613], ["O", 0.4737, 0.482, 0.3346], ["O", 0.0829, 0.5785, 0.5398], ["O", 0.6931, 0.6639, 0.7598], ["O", 0.1488, 0.4076, 0.7252], ["O", 0.7358, 0.5618, 0.1476], ["P", 0.0569, 0.0478, 0.6237], ["O", 0.8805, 0.6153, 0.9222], ["Ti", 0.102, 0.7592, 0.5537], ["Ti", 0.5149, 0.3626, 0.4309], ["Ti", 0.1736, 0.3295, 0.8588], ["O", 0.9161, 0.2158, 0.0915], ["O", 0.2817, 0.3467, 0.1911], ["O", 0.748, 0.0496, 0.1651], ["O", 0.5206, 0.2871, 0.7746], ["Ti", 0.7633, 0.5173, 0.8232], ["Ti", 0.3452, 0.4917, 0.2223], ["O", 0.1248, 0.8444, 0.1523], ["Ti", 0.7993, 0.1999, 0.1969], ["O", 0.1257, 0.7474, 0.4054], ["O", 0.5068, 0.784, 0.7778], ["Ti", 0.6306, 0.4363, 0.082], ["O", 0.8867, 0.2063, 0.3373], ["O", 0.2758, 0.6214, 0.1301], ["O", 0.2452, 0.7431, 0.6573], ["O", 0.6886, 0.3225, 0.1776], ["O", 0.2937, 0.0655, 0.2214], ["Ti", 0.3357, 0.7793, 0.7907], ["O", 0.0583, 0.226, 0.9008], ["O", 0.2894, 0.9319, 0.8322], ["O", 0.6336, 0.0416, 0.5797], ["O", 0.4563, 0.0036, 0.4282], ["O", 0.5176, 0.2886, 0.9975], ["Ti", 0.0172, 0.2656, 0.429], ["O", 0.8914, 0.8091, 0.103], ["Ti", 0.7702, 0.0747, 0.7139], ["Ti", 0.6822, 0.901, 0.148], ["O", 0.162, 0.1065, 0.7082], ["O", 0.0212, 0.4112, 0.3516], ["O", 0.658, 0.4458, 0.6938], ["O", 0.8087, 0.1246, 0.8697], ["O", 0.4076, 0.489, 0.8349], ["O", 0.0259, 0.1264, 0.5237], ["O", 0.4073, 0.0262, 0.6358], ["P", 0.4735, 0.2334, 0.8823], ["Ti", 0.2946, 0.2167, 0.2818], ["O", 0.102, 0.9268, 0.5834], ["O", 0.8459, 0.5494, 0.5824], ["Ti", 0.9482, 0.13, 0.9637], ["P", 0.8263, 0.6574, 0.5079], ["Ti", 0.0598, 0.559, 0.3693], ["O", 0.5111, 0.8448, 0.5606], ["Ti", 0.3967, 0.9508, 0.2786], ["O", 0.4846, 0.0983, 0.8671], ["O", 0.9155, 0.757, 0.555], ["O", 0.6851, 0.9453, 0.7687], ["Ti", 0.8378, 0.6736, 0.2146], ["O", 0.0034, 0.9758, 0.0129], ["O", 0.2273, 0.5615, 0.3239], ["Ti", 0.7849, 0.3639, 0.6031], ["O", 0.0157, 0.638, 0.2241], ["O", 0.5229, 0.9302, 0.1855], ["O", 0.3077, 0.693, 0.9129], ["O", 0.3277, 0.8095, 0.2922], ["O", 0.6929, 0.4484, 0.9387], ["P", 0.5086, 0.9783, 0.553], ["O", 0.8716, 0.8102, 0.831], ["O", 0.6842, 0.3576, 0.4683], ["Ti", 0.6858, 0.8184, 0.8467], ["O", 0.6877, 0.6908, 0.51], ["O", 0.2058, 0.4459, 0.9644], ["O", 0.4679, 0.5887, 0.625], ["O", 0.0573, 0.7636, 0.958], ["O", 0.7695, 0.2223, 0.6576], ["O", 0.4523, 0.2329, 0.3524], ["O", 0.1778, 0.2327, 0.385]]}, "run_times": ["r²SCAN and HSE06 on the channel's crystal in our DFT code (8 atoms): 44 s on 16 vCPUs (Intel Xeon).", "melt and quench of the insulator on the channel with PET-MAD, 10 runs (228 atoms): 474 to 2,053 s each on 16 vCPUs (AMD EPYC, Intel Xeon).", "r²SCAN relaxation of the stack in our DFT code, 10 runs (228 atoms): 266 to 1,125 s each on 16 vCPUs (AMD EPYC, Intel Xeon).", "melt, quench and vibrations of the glass with PET-MAD, on its energy's gradient, 6 runs (93 atoms): 2,899 to 3,163 s each on 4 vCPUs (AMD EPYC).", "r²SCAN relaxation of the glass in our DFT code, 6 runs (93 atoms): 155 to 755 s each on 16 vCPUs (AMD EPYC, Intel Xeon).", "levels of the glass in our DFT code, once with HSE06 and twice with dielectric-dependent PBE0, 6 runs (93 atoms): 231 to 374 s each on 16 vCPUs (AMD EPYC, Intel Xeon)."]}